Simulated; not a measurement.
{"formula": "La2Ir2CuSi3", "space_group": "Amm2", "property": "optical response and colour of a metal", "method": {"name": "r²SCAN", "program": "dft", "known_error": "In our tests on 21 metals, its reflectance near 633 nm missed the measured one by 4 percentage points in the median, but by 19 to 28 in copper, TiN and AuAl₂, and in an earlier test by 38 in VN."}, "notes": ["The spectrum is that of independent particles, without local fields or spin–orbit coupling. The free electrons' damping isn't calculated, but taken as 0.1 eV. The transitions between bands are smeared by 0.1 eV, and their lifetimes, which would smooth peaks and dips, are left out.", "A reflectance is a flat surface's at normal incidence, and the colour is that of its mirror reflection in daylight. They and ε are means over polarisations. The film is free-standing and has that mean ε, and the sunlight is AM1.5G. The sphere is far smaller than the wavelength, and a value for a range is a mean over photon energy.", "r²SCAN misplaces the f levels of La, so the transitions from or to them are unreliable.", "The lowest plasmon is taken as the first energy at which ε₁ rises through zero with an ε₂ under 2, or under 5 if that zero is sharp. The strongest peak of energy loss can lie far higher. Over 8 eV ε₁ often grazes zero, so the plasmon can be many eV wide, and another zero could have counted. Its energy hasn't been tested against measurement."], "structure": {"cell": {"a": 4.13, "b": 4.176, "c": 17.437}, "sites": [["La", "2a", 0, 0, 0], ["La", "2b", 0.5, 0, 0.2078], ["Ir", "2a", 0, 0, 0.3531], ["Ir", "2b", 0.5, 0, 0.8538], ["Cu", "2a", 0, 0, 0.6382], ["Si", "2a", 0, 0, 0.7807], ["Si", "2b", 0.5, 0, 0.4254], ["Si", "2b", 0.5, 0, 0.5694]], "relaxed_in": "r²SCAN", "starting_structure": "a calculated one, made by putting other elements into a structure from the Materials Project or the Crystallography Open Database and relaxing it with the learned potential PET-OMat"}, "values": {"unscreened_plasma_energy_of_free_electrons_eV": 3.14, "least_unscreened_plasma_energy_over_polarisations_eV": 2.35, "polarisation_of_plasmon_and_onset": "along c", "lowest_plasmon_eV": 15.12, "interband_onset_eV": null, "reflectance_percent": {"450 nm": 40, "550 nm": 46, "633 nm": 48, "650 nm": 47}, "permittivity_at_633_nm": {"ε1": 7.3, "ε2": 18}, "interband_ε2": {"0.5 eV": 41, "0.75 eV": 17, "1 eV": 16, "1.25 eV": 17, "1.5 eV": 16, "2 eV": 18, "3 eV": 13, "5 eV": 10}, "colour_CIELAB": {"L*": 74, "a*": -1, "b*": 6, "C*": 6}, "sunlight_absorbed_by_an_opaque_piece_percent": 51, "daylight_through_a_10_nm_film_percent": 27, "width_of_hyperbolic_range_eV": 0.0, "absorption_of_a_small_sphere_in_water_um2_per_um3": {"400 to 700 nm": 15, "700 to 1350 nm": 5.9}, "mean_interband_ε2_from_800_to_2500_nm": 19}, "ground_state": {"method": "r²SCAN", "program": "dft", "energy_above_hull_meV_per_atom": 0, "magnetic_order": "none"}, "notes_on_the_results": {"notes": ["The free electrons' plasma energy is 3.14 eV (2.9 along a, 2.3 along b and 3.9 along c). The plasmon is given for light polarised along c, where the crystal conducts best. That polarisation's ε₁ first rises through zero at 1.76 eV, but with an ε₂ of 12 that is too damped to count as a plasmon. The lowest zero that is sharp, or has little loss, is the plasmon at 15.12 eV.", "For light polarised along c, the ε₂ of the transitions between bands is already over 1 at 0.3 eV, the lowest energy that is looked at, so no onset is given. A clear window, in which it stays under 1 just above the plasmon, is looked for only where the plasmon lies under 5 eV.", "At 633 nm, depending on the polarisation, it reflects 46% along a, 51% along b and 48% along c, a contrast of 5 points.", "The absorption of a small sphere of it in water has no strong, clear peak between 0.5 and 5 eV, but rises to 43 μm² per μm³ by 5 eV. The sphere's plasmon needs ε₁ near −3.5 and a small ε₂.", "From 0.46 eV to 1.75 eV, ε₁ is negative for one polarisation and positive for another, and that is the widest of several such stretches. But to count as hyperbolic it has to be larger in size than ε₂ in both, and no such range is 0.05 eV wide. Within that stretch it comes nearest at 0.88 eV, where ε is 6.9 + 15i along a, 14 + 18i along b and −21 + 16i along c."]}, "run_times": {"this_property": ["r²SCAN single point with independent-particle optics (8 atoms, 432 k-points, 216-point k-mesh for the optics, 123 bands, k·p interpolation between the k-points): 1.9 min on 4 vCPUs (AMD EPYC)."]}}